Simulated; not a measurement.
{"material": "rutile TiO₂ with 2 Y for Ti and 1 W for Ti in 8 formula units, in the lowest arrangement found, stress-free", "wanted": "its permittivity, soft modes and gap, as a capacitor's dielectric", "series": ["rutile TiO₂ with 2 Y for Ti in 8 formula units, made neutral, in the lowest arrangement found, stress-free: what makes it neutral changes", "rutile TiO₂ with 2 M for Ti and 1 W for Ti in 8 formula units, in the lowest arrangement found, stress-free: M changes", "rutile TiO₂ with 2 Y for Ti and 1 M for Ti in 8 formula units, in the lowest arrangement found, stress-free: M changes", "rutile TiO₂ with n times 2 Y for Ti and 1 W for Ti, in the lowest arrangement found, stress-free: the share changes"], "method": "Plane-wave PAW DFT in VASP 6.6.1 (a patched build, r10), at 0 K and without spin, in a neutral periodic cell, Ti₅Y₂WO₁₆. It has a cutoff of 600 eV, mostly the GW potentials, a correction for Pulay stress, and 16 k-points, moved a quarter of a step off Γ. The learned potential PET-MAD relaxed all 12 distinct arrangements of the added and missing atoms. It then searched for distortions from 202 shaken starts, and PBEsol relaxed its lowest 2 minima and went on from the lowest. The arrangements had two searches, of which the second and longer favoured symmetric ones, and replaced the first only if PBEsol put it 3 meV per formula unit lower. As the cell repeats, its added W and Y atoms form endless rows of sites under 4.7 Å apart. Each functional relaxed the atoms and the lattice itself, and went on downhill wherever a vibration at Γ was unstable, alone or with a strain, whose stiffness was taken from the learned potential. So only distortions with this cell's period were tried. Force constants are by central differences: along all 69 directions in PBEsol, and along the soft and polar ones (11 in r²SCAN+rVV10 and 12 in the LDA) in the others, with PBEsol's between the rest. Optical permittivities and Born charges are by perturbation theory, which VASP doesn't have for meta-GGAs. So each permittivity that is labelled r²SCAN+rVV10 has that functional's structure and forces, but PBEsol's optical part and Born charges on that structure. For fields of 1 MV/cm, the atoms are relaxed at fixed strain under the field's forces on their zero-field Born charges, with the symmetry that the field leaves. Gaps are on a finer mesh through Γ. A hybrid's is for the r²SCAN+rVV10 structure, as PBEsol's gap there plus the hybrid's change from it on a coarse mesh. The dielectric-dependent hybrid is PBE0 with its share of exact exchange set to 1 over PBEsol's mean optical permittivity there.", "definitions": "Permittivities are relative and at fixed strain, for one domain with classical ions at 0 K, and have no part from moving walls, hopping defects or carriers. a, b and c are the conventional axes of the ideal rutile structure, as this cell deforms them. Where it shears them, values along a, b and c are along the three perpendicular directions that lie nearest to them. A mean is a third of the trace. A numerical range is for every force constant being 0.1 eV/Å² stiffer or softer, and a permittivity is given as over a value where a direction that carries a dipole is too flat to resolve. The permittivity between two fields is the change in electric displacement over the change in field, each applied to the relaxed cell. An axis's soft mode is the lowest transverse vibration that gives at least a tenth of the ions' permittivity along it, or else the one that gives most. Where several give about a tenth, a slight change in the forces can change which that is. A negative frequency is an imaginary one. A polar distortion is one that allows a polarisation which the ions on their ideal sites wouldn't, and may be only a dopant's off-centring. Shifts are from the nearest ideal sites, less the anions' mean shift. Their polarisation has no part from the electrons, and includes that of the atoms that move around a dopant or vacancy, which isn't ferroelectricity. Space groups hold within 0.012 Å, and coordinations are Hoppe's effective ones. A cell's framework is the bonds of the cations on Ti's sites, up to 1.3 times each one's mean length. The cell counts as its phase while it keeps most of the ideal framework's bonds, gains few others, and keeps roughly its shape, so it may be tilted, distorted, or rebuilt around a dopant.", "known_errors": ["Against measurements, where the first method is judged by marks that were set beforehand. In these checks alone, a cell with any polar distortion counts as having a 1/ε of 0, since none of the measured crystals is ferroelectric.", "1/ε of rutile, anatase, SnO₂ and GeO₂ at room temperature, in r²SCAN+rVV10, PBEsol and the LDA: 7 values are off by a mean 27%, 31% and 21%, or with signs −23%, −31% and −19% (mark 20%). That misses.", "1/ε of rutile, titanates and BaZrO₃ under 50 K, in r²SCAN+rVV10, PBEsol and the LDA: 6 values are off by a mean 32%, 49% and 31%, or with signs −27%, −49% and −2.7% (mark 20%). That misses.", "1/ε between undoped oxides or their axes, in r²SCAN+rVV10, PBEsol and the LDA: 20 changes are off by 23%, 24% and 26% of their mean size (mark 50%); the sign is right in 20, 20 and 20 of 20 (mark 80%). That passes. Scored again afterwards, with each polar cell's own permittivity: 20 changes are off by 24%, 26% and 26% of their mean size; the sign is right in 20, 19 and 20 of 20.", "1/ε with doping or alloying, in rutile, perovskites and MgO, where Al in rutile has only a sign, in r²SCAN+rVV10, PBEsol and the LDA: 7 changes are off by 132%, 122% and 136% of their mean size (mark 50%); the sign is right in 8, 5 and 7 of 10 (mark 80%). That misses. Scored again afterwards, with each polar cell's own permittivity: 7 changes are off by 62%, 72% and 63% of their mean size; the sign is right in 8, 6 and 7 of 10.", "SrTiO₃'s permittivity between ±1 MV/cm at room temperature, from a fit that is probably extrapolated, and which of two directions in rutile a field lowers more, in r²SCAN+rVV10, PBEsol and the LDA: 1 value is off by 39%, 54% and 17%, or with signs 39%, 54% and 17% (mark 30%); the sign is right in 1, 1 and 1 of 1 (mark 100%). That misses.", "Undoped oxides' soft modes at room temperature, in r²SCAN+rVV10, PBEsol and the LDA: 11 values are off by a mean 17%, 27% and 15%, or with signs −14%, −27% and −9% (mark 15%). That misses.", "Undoped oxides' lattice constants at room temperature, in r²SCAN+rVV10, PBEsol and the LDA: 12 values are off by a mean 0.2%, 0.3% and 1.2%, or with signs −0.2%, −0.3% and −1.2% (mark 0.5%). That passes.", "Undoped oxides' optical permittivity, which for the first method is PBEsol's on its structure, in r²SCAN+rVV10, PBEsol and the LDA: 7 values are off by a mean 15%, 16% and 15%, or with signs 15%, 16% and 15% (mark 10%). That misses.", "Undoped oxides' gaps, mostly optical ones, in HSE06, the dielectric-dependent hybrid, r²SCAN+rVV10, PBEsol and the LDA: 18 values are off by a mean 8%, 6%, 29%, 42% and 40%, or with signs −2.6%, 3.0%, −29%, −42% and −40% (mark 10%); 11 changes are off by 38%, 20%, 38%, 48% and 43% of their mean size (mark 50%); the sign is right in 10, 11, 10, 9 and 10 of 11 (mark 80%). That passes.", "Undoped rutile TiO₂ is much too soft here. Its permittivity in r²SCAN+rVV10 is about 270 along a and 440 along c, against a measured 90 and 167 at room temperature, and 115 and 251 at 4 K (Samara and Peercy). So it probably turns polar too readily with strain or dopants. In PBEsol even the stress-free crystal distorts, by its vibration at (½, ½, ¼), which the real one doesn't.", "A ferroelectric cell's permittivity is that of one frozen domain. So a dopant or strain that makes it more polar can lower it here, and yet raise it at room temperature, by bringing the Curie point nearer. No such permittivity has a check against measurements.", "A finer k-mesh moved a soft mode's force constant by up to 0.1 eV/Å² in rutile, anatase and SrTiO₃, which is about 3% of a permittivity of 100, and 30% of one of 1,000. Equivalent axes can differ by as much. Four cases were repeated whole on finer meshes, which moved their gaps by under 1%.", "In the first 63 repeats in Quantum ESPRESSO, with other potentials, PBEsol's 1/ε differed by a median 3%. Soft crystals differed more: KTaO₃'s permittivity was about 330 here and 2,500 there, and BaO's 109 and 75.", "A doped cell is one arrangement, and not an average over them. So the arrangement, and the cell's shape, can decide the sign of a change, and of a trend with the share.", "The learned potential slightly favours polar forms. Of the first 135 cells that were searched again from another seed, two ended lower, by 1 and 4 meV per formula unit. "], "doubts": ["Some of these results are doubtful; see the notes after them."], "static_permittivity_along_a_b_c": {"r²SCAN+rVV10": [48.9, 48.9, 38.1], "PBEsol": [57.9, 57.9, 41.7], "LDA": [44.4, 44.4, 46.9]}, "mean_static_permittivity": {"r²SCAN+rVV10": 45.3, "PBEsol": 52.5, "LDA": 45.2}, "principal_static_permittivities": {"r²SCAN+rVV10": [18.2, 38.1, 79.7], "PBEsol": [19.3, 41.7, 96.5], "LDA": [20.2, 46.9, 68.5]}, "optical_permittivity_along_a_b_c": {"PBEsol on the r²SCAN+rVV10 structure": [5.37, 5.37, 5.96], "PBEsol": [5.37, 5.37, 5.97], "LDA": [5.49, 5.49, 6.09]}, "along b (the most polarisable axis in PBEsol)": {"static_permittivity's_numerical_range": {"r²SCAN+rVV10": [47.4, 50.6], "PBEsol": [55.5, 60.5], "LDA": [43.2, 45.6]}, "permittivity_between_fields_of_±1_MV_per_cm": {"r²SCAN+rVV10": 47.6, "PBEsol": 54.5, "LDA": 43.7}, "polarisation_gained_in_each_field_uC_per_cm2": {"r²SCAN+rVV10": [4.09, 4.17], "PBEsol": [4.69, 4.79], "LDA": [3.75, 3.8]}, "energy_stored_in_each_field_J_per_cm3": {"r²SCAN+rVV10": [2.0, 2.05], "PBEsol": [2.25, 2.32], "LDA": [1.84, 1.88]}}, "soft_mode_along_a_b_c_per_cm": {"r²SCAN+rVV10": [82, 82, 67], "PBEsol": [77, 77, 61], "LDA": [162, 162, 51]}, "its_share_of_the_ions'_permittivity": {"r²SCAN+rVV10": [0.12, 0.12, 0.26], "PBEsol": [0.21, 0.21, 0.3], "LDA": [0.29, 0.29, 0.42]}, "the_cell's_lowest_and_highest_optical_vibration_per_cm": {"PBEsol": [46, 908]}, "gap_eV": {"r²SCAN+rVV10": 2.84, "PBEsol": 2.44, "LDA": 2.4, "HSE06": 4.05, "dielectric-dependent hybrid": 4.13}, "dielectric-dependent_hybrid's_share_of_exact_exchange": 0.18, "space_group": {"r²SCAN+rVV10": "Imm2, with a polar distortion", "PBEsol": "Imm2, with a polar distortion", "LDA": "Imm2, with a polar distortion"}, "a_b_c_A": {"r²SCAN+rVV10": [4.753, 4.753, 3.162], "PBEsol": [4.756, 4.756, 3.151], "LDA": [4.707, 4.707, 3.122]}, "angles_deg": {"r²SCAN+rVV10": [90.0, 90.0, 85.6], "PBEsol": [90.0, 90.0, 85.6], "LDA": [90.0, 90.0, 86.1]}, "volume_per_formula_unit_A3": {"r²SCAN+rVV10": 35.6, "PBEsol": 35.53, "LDA": 34.5}, "mean_polar_shift_of_Ti_along_a_b_c_A": {"r²SCAN+rVV10": [0.04, 0.04, 0.0], "PBEsol": [0.04, 0.04, 0.0], "LDA": [0.032, 0.032, 0.0]}, "polarisation_of_the_ions'_shifts_by_formal_charges_uC_per_cm2": {"r²SCAN+rVV10": 13.8, "PBEsol": 13.3, "LDA": 12.0}, "what_explains_them_in_r²SCAN+rVV10": {"by_element": {"Ti": {"mean_bond_A": 1.923, "shortest_bond_A": 1.786, "coordination": 5.1, "largest_shift_A": 0.41, "mean_PBEsol_born_charge_along_a_b_c_e": [5.24, 5.24, 6.13]}, "W": {"mean_bond_A": 1.81, "shortest_bond_A": 1.768, "coordination": 4.0, "largest_shift_A": 0.38, "mean_PBEsol_born_charge_along_a_b_c_e": [5.29, 5.29, 5.87]}, "Y": {"mean_bond_A": 2.224, "shortest_bond_A": 2.189, "coordination": 6.0, "largest_shift_A": 0.21, "mean_PBEsol_born_charge_along_a_b_c_e": [4.43, 4.43, 4.89]}, "O": {"largest_shift_A": 0.3, "mean_PBEsol_born_charge_along_a_b_c_e": [-2.52, -2.52, -2.89]}}, "framework's_bonds": {"ideal": 48, "lost": 4, "new": 0}, "valence_edge": {"over_the_mean_potential_at_the_oxygen_cores_eV": 122.46, "elements'_shares": {"O": 0.97}}, "conduction_edge": {"over_the_mean_potential_at_the_oxygen_cores_eV": 125.3, "elements'_shares": {"Ti": 0.93, "O": 0.05}}}, "changes": {"from": "rutile TiO₂, stress-free", "1000 over the mean static permittivity": {"r²SCAN+rVV10": 19.0, "PBEsol": 17.0, "LDA": 18.0, "methods_agree_on_the_sign": "yes"}, "the permittivity between fields of ±1 MV/cm along the most polarisable axis": {"r²SCAN+rVV10": -256.4, "PBEsol": -360.5, "LDA": -228.3, "methods_agree_on_the_sign": "yes"}, "the gap, in eV": {"r²SCAN+rVV10": 0.63, "PBEsol": 0.57, "LDA": 0.56, "HSE06": 0.65, "dielectric-dependent hybrid": 1.13, "methods_agree_on_the_sign": "yes"}}, "r²SCAN+rVV10_structure": {"cell_A": [[4.93, 4.93, 0.0], [4.569, -4.569, 0.0], [-4.749, -0.18, -6.324]], "fractional_positions": {"Ti": "0.3827 0.8750 0.7500; 0.1087 0.6496 0.2992; 0.3078 0.2553 0.5106; 0.5595 0.1004 0.2008; 0.5472 0.4947 0.9894", "W": "0.9282 0.3750 0.7500", "Y": "0.9841 0.0100 0.0201; 0.7141 0.7400 0.4799", "O": "0.3978 0.1836 0.7500; 0.3978 0.5664 0.7500; 0.0603 0.7603 0.5206; 0.4158 0.7546 0.5091; 0.1485 0.3525 0.2963; 0.1485 0.9439 0.2963; 0.1941 0.4855 0.9709; 0.8476 0.1008 0.7500; 0.8476 0.6492 0.7500; 0.5552 0.2372 0.4744; 0.9731 0.2645 0.5291; 0.6022 0.3975 0.2037; 0.2898 0.9897 0.9794; 0.6567 0.9954 0.9909; 0.6022 0.8061 0.2037; 0.8308 0.5128 0.0256"}}, "notes_on_the_results": {"doubts": ["In r²SCAN+rVV10, PBEsol and the LDA the cell is polar, so its permittivity may be a frozen ferroelectric's, and far from that at room temperature."]}, "run_times": ["a search with the learned potential PET-MAD, 3 runs (24 atoms): 102 to 151 s each on 16 vCPUs (AMD EPYC, Intel Xeon).", "a search with the learned potential PET-MAD, 3 runs (24 atoms): 165 to 220 s each on 32 vCPUs (AMD EPYC, Intel Xeon).", "PBEsol relaxation in VASP, 9 runs (24 atoms): 72 to 507 s each on 16 vCPUs (AMD EPYC, Intel Xeon).", "PBEsol forces on displaced atoms in VASP, 10 runs (24 atoms): 834 to 1,828 s each on 16 vCPUs (AMD EPYC, Intel Xeon).", "r²SCAN+rVV10 relaxation in VASP, 3 runs (24 atoms): 416 to 1,245 s each on 16 vCPUs (AMD EPYC, Intel Xeon).", "PBEsol permittivity and Born charges by perturbation theory in VASP, 3 runs (24 atoms): 707 to 1,219 s each on 16 vCPUs (AMD EPYC).", "r²SCAN+rVV10 forces on displaced atoms in VASP, 9 runs (24 atoms): 676 to 1,245 s each on 16 vCPUs (AMD EPYC).", "r²SCAN+rVV10 relaxation under constant forces in VASP, 2 runs (24 atoms): 1,321 to 1,420 s each on 16 vCPUs (AMD EPYC).", "r²SCAN+rVV10 levels on a fine mesh in VASP (24 atoms): 616 s on 16 vCPUs (AMD EPYC).", "PBEsol relaxation under constant forces in VASP, 2 runs (24 atoms): 406 to 502 s each on 16 vCPUs (AMD EPYC, Intel Xeon).", "PBEsol levels on a fine mesh in VASP, 4 runs (24 atoms): 273 to 637 s each on 16 vCPUs (AMD EPYC).", "LDA relaxation in VASP, 3 runs (24 atoms): 94 to 388 s each on 16 vCPUs (AMD EPYC, Intel Xeon).", "LDA forces on displaced atoms in VASP, 7 runs (24 atoms): 155 to 958 s each on 16 vCPUs (AMD EPYC).", "LDA permittivity and Born charges by perturbation theory in VASP (24 atoms): 1,160 s on 16 vCPUs (Intel Xeon).", "LDA relaxation under constant forces in VASP, 2 runs (24 atoms): 269 to 366 s each on 16 vCPUs (AMD EPYC, Intel Xeon).", "LDA levels on a fine mesh in VASP (24 atoms): 555 s on 16 vCPUs (Intel Xeon).", "HSE06 single point in VASP, 3 runs (24 atoms): 839 to 1,098 s each on 32 vCPUs (AMD EPYC, Intel Xeon).", "dielectric-dependent hybrid single point in VASP (24 atoms): 524 s on 32 vCPUs (Intel Xeon)."]}